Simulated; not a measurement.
{"formula": "Mn2Se3", "space_group": "C2/m", "property": "magnetic ground state among collinear orders", "method": {"name": "r²SCAN", "program": "dft", "known_error": "On metals of V to Ni other than oxides and halides in our tests, it told rightly whether a magnet has a net moment or is an antiferromagnet in 82 of 96, made strong magnets' net moments 14% too large on average, and gave moments to 13 of 22 that have no magnetic order. Its competing phases and elements may have used any of our builds. Put on one zero, their energies agreed within 0.13 meV per atom in nine of ten, but about one magnetic run in fifty ended in another state."}, "notes": ["The moments are spins alone, and a site's is that within a sphere whose radius is about 0.4 of its atom's shortest bond.", "A label such as Mn1 counts that element's sites, in the structure's order.", "The polarisation is averaged over about 0.1 eV.", "Without a U, r²SCAN can turn an insulating sulfide or selenide with moments into a metal, as r²SCAN did GaV₄S₈ in our tests, though most such metals had no gap in HSE06 either.", "r²SCAN can give a metal moments that are too large, or that the real one lacks, and can choose the wrong order.", "r²SCAN's large moments on Mn made several metals' volumes over 5% too large in our tests."], "caution": "Some of these results are doubtful; see the notes after them.", "structure": {"cell": {"a": 6.409, "b": 11.076, "c": 6.491, "beta": 110.16}, "sites": [["Mn", "2a", 0, 0, 0], ["Mn", "2d", 0, 0.5, 0.5], ["Mn", "4g", 0, 0.3404, 0], ["Se", "4i", 0.2589, 0, 0.7425], ["Se", "8j", 0.2502, 0.3384, 0.7721]], "relaxed_in": "r²SCAN", "starting_structure": "a calculated one from the Alexandria database"}, "values": {"magnetic_order": "ferromagnetic", "kind_of_order_is_decided_in_this_method": true, "net_moment_μB_per_formula_unit": 8.0, "magnetisation_T": 0.86, "site_moments_μB": {"Mn1": 3.88, "Mn2": 4.12, "Mn3": 3.88, "Se1": -0.08, "Se2": -0.12}, "spin_polarisation_at_fermi_level_percent": 100, "whole_band_gap_of_the_insulating_spin_eV": 1.02, "list_of_orders": [{"order": "parallel spins", "energy_meV_per_magnetic_atom": 0}, {"order": "spins opposed in all of the Mn3–Mn3 pairs at 3.53 Å, half of the Mn1–Mn3 pairs at 3.66 Å, all of the Mn1–Mn2 pairs at 3.69 Å, none of the Mn2–Mn3 pairs at 5.28 Å and none of the Mn1–Mn2 pairs at 5.29 Å", "energy_meV_per_magnetic_atom": 39}, {"order": "spins opposed in none of the Mn3–Mn3 pairs at 3.53 Å, all of the Mn1–Mn3 pairs at 3.66 Å, none of the Mn1–Mn2 pairs at 3.69 Å, none of the Mn2–Mn3 pairs at 5.28 Å and none of the Mn1–Mn2 pairs at 5.29 Å", "energy_meV_per_magnetic_atom": 40}, {"order": "spins opposed in none of the Mn3–Mn3 pairs at 3.53 Å, none of the Mn1–Mn3 pairs at 3.66 Å, all of the Mn1–Mn2 pairs at 3.69 Å, all of the Mn2–Mn3 pairs at 5.28 Å and all of the Mn1–Mn2 pairs at 5.29 Å", "energy_meV_per_magnetic_atom": 133}]}, "ground_state": {"method": "r²SCAN", "program": "dft", "energy_above_hull_meV_per_atom": 6}, "notes_on_the_results": {"notes": ["By their coarse meshes of k-points, the list's energies can be several meV off.", "The pairs that Se bridges at over 140° are Mn–Se–Mn at 5.28 Å (173 to 180°).", "This is the lowest state found from 18 collinear starts. The list's distances and energies, per Mn, are from rougher runs with fewer k-points, on the structure relaxed from parallel spins. With the two compared states relaxed and with the full k-points, the best other state (spins opposed in none of the Mn3–Mn3 pairs at 3.53 Å, all of Mn1–Mn3 at 3.66 Å, none of Mn1–Mn2 at 3.69 Å, none of Mn2–Mn3 at 5.28 Å and none of Mn1–Mn2 at 5.29 Å) lies 34 meV per Mn higher. The list leaves out further states, from +67 up.", "It is a half-metal, with its gap in the minority spin."]}}